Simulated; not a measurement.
{"material": "TiN(001) on Ta-ended Ta₂N(10−11) (ε-Fe₂N structure)", "family": "metal films on conducting carbides and nitrides", "design": {"metal": "TiN(001)", "substrate": "Ta2N(10-11):Ta"}, "interface": "TiN(001) on Ta-ended Ta₂N(10−11) (ε-Fe₂N structure)", "metal_structure": "rock salt", "model": "A clean film on a clean face, at 0 K. It is strained to a common cell with at least six of its atoms to a layer, and never to a smaller one or a multiple of that, even where the two lattices match, so it usually meets the face at many different sites. The work of adhesion is the work to part them, or twice the metal's surface energy if that is less. The contact angle follows from it by the Young–Dupré equation.", "method": "r²SCAN+rVV10 with PAW at 450 eV, in the DFT code. The learned potential PET-MAD searched for the face's reconstruction and the film's placing, and DFT relaxed the lowest that it found, with the ceramic's lower half held and the film's outer layers rigid. There is no dipole correction. Each material's crystal and surface energy, and an insulator's band edges, were calculated once beforehand, and aren't among this design's timed runs.", "check_against_measurements": {"summary": "The work of adhesion was compared with published wetting, mostly read at second hand (Samsonov 1980, Xiao 1996, Nicholas 1998, Frage 2002, and others). Nearly all is of liquid drops, whose works were divided by 0.78, the median ratio of the liquids' measured tensions to the calculated surface energies. Only six pairs on these crystals were scored, too few for a verdict. Changes between Ag, Cu, Co and Ni on TiN were 0.89 J/m² off, against 1.68 for predicting none. The one change of substrate was 2.7 J/m² off, against a single doubtful angle for Co on ZrN, so the least change is supported only for a change of metal. On TiN and TiC, Ag, Cu, Co and Sn came out 0.5 to 1.2 J/m² too high. Pairs that reacted in the laboratory or were disputed were left out, though some are allowed here, such as Co on TiC. The angle was not scored, and the height is unchecked. Those six are all on the rock salt structure. Two that were found later, Cu on Mo₂C and Ag on Ti₂SnC, were missed by 0.1 and 0.2 J/m². The second was calculated to wet fully, so its value is just twice silver's surface energy. The other structures are unchecked, as are films of Sb, Bi and compounds.", "properties": {"work of adhesion": {"bar": "missed, with an error in a change of 1.30 J/m² where at most 0.45 was allowed, on 4 independent changes where 8 were needed", "least_change_taken_as_resolved": "1.5 J/m²"}}}, "warnings": ["This face's ending names its highest atoms, or an ionic crystal's highest cation, which needn't make up its whole outer plane.", "The film is perfectly ordered, and none of its elements is let gather at a face. Its contact angle is only formal."], "caution": "Some of these results are doubtful; see the notes after them.", "work_of_adhesion_J_per_m2": 2.87, "work_to_part_J_per_m2": 2.87, "work_to_part_before_sides_relax_J_per_m2": 3.9, "work_to_part_by_PET_MAD_J_per_m2": 2.25, "given_back_as_sides_relax_J_per_m2": {"film": 0.66, "ceramic": 0.38}, "contact_angle_degrees": 52, "metal_surface_energy_J_per_m2": 1.78, "ceramic_surface_energy_mean_of_both_faces_J_per_m2": 3.28, "first_layer_above_highest_ceramic_atom_angstrom": 1.81, "first_layer_to_nearest_ceramic_atom": {"N–Ta": {"least_angstrom": 2.03, "mean_angstrom": 2.6, "film_atoms": 16, "film_atoms_near_the_least": 9, "near_means_within_angstrom": 0.35}, "N–N": {"least_angstrom": 3.17, "mean_angstrom": 3.76, "film_atoms": 16, "film_atoms_near_the_least": 5, "near_means_within_angstrom": 0.35}, "Ti–Ta": {"least_angstrom": 2.55, "mean_angstrom": 2.83, "film_atoms": 16, "film_atoms_near_the_least": 11, "near_means_within_angstrom": 0.35}, "Ti–N": {"least_angstrom": 3.27, "mean_angstrom": 3.81, "film_atoms": 16, "film_atoms_near_the_least": 4, "near_means_within_angstrom": 0.35}}, "in_the_top_angstrom_of_a_cell_of_the_bare_face": "3 Ta", "area_angstrom2": 141.8, "film_principal_strains": [0.062, -0.0649], "angle_as_laid_between_film_shortest_in_plane_bond_and_face_shortest_repeat_degrees": 12.0, "k_mesh": [3, 2, 1], "crystals": ["Ta₂N is indexed in P-31m, with a = 5.279 Å, c = 4.921 Å, as DFT relaxed it. It started from the Materials Project's entry mp-1079438, which PET-MAD relaxed first."], "structure_relaxed_by_PET_MAD": {"cell_angstrom": [[-3.862, 9.826, 0.0], [-12.503, -4.913, 0.0], [0.0, 0.0, 28.428]], "elements": ["Ta", "Ta", "Ta", "Ta", "Ta", "Ta", "Ta", "Ta", "Ta", "Ta", "Ta", "Ta", "N", "N", "N", "N", "Ta", "Ta", "Ta", "Ta", "N", "N", "N", "N", "Ta", "Ta", "Ta", "Ta", "N", "N", "N", "N", "Ta", "Ta", "Ta", "Ta", "Ta", "Ta", "Ta", "Ta", "Ta", "Ta", "Ta", "Ta", "Ta", "Ta", "Ta", "Ta", "N", "N", "N", "N", "Ta", "Ta", "Ta", "Ta", "N", "N", "N", "N", "Ta", "Ta", "Ta", "Ta", "N", "N", "N", "N", "Ta", "Ta", "Ta", "Ta", "Ta", "Ta", "Ta", "Ta", "Ta", "Ta", "Ta", "Ta", "Ta", "Ta", "Ta", "Ta", "N", "N", "N", "N", "Ta", "Ta", "Ta", "Ta", "N", "N", "N", "N", "Ta", "Ta", "Ta", "Ta", "N", "N", "N", "N", "Ta", "Ta", "Ta", "Ta", "Ti", "Ti", "Ti", "Ti", "Ti", "Ti", "Ti", "Ti", "Ti", "Ti", "Ti", "Ti", "Ti", "Ti", "Ti", "Ti", "N", "N", "N", "N", "N", "N", "N", "N", "N", "N", "N", "N", "N", "N", "N", "N", "Ti", "Ti", "Ti", "Ti", "Ti", "Ti", "Ti", "Ti", "Ti", "Ti", "Ti", "Ti", "Ti", "Ti", "Ti", "Ti", "N", "N", "N", "N", "N", "N", "N", "N", "N", "N", "N", "N", "N", "N", "N", "N", "Ti", "Ti", "Ti", "Ti", "Ti", "Ti", "Ti", "Ti", "Ti", "Ti", "Ti", "Ti", "Ti", "Ti", "Ti", "Ti", "N", "N", "N", "N", "N", "N", "N", "N", "N", "N", "N", "N", "N", "N", "N", "N", "Ti", "Ti", "Ti", "Ti", "Ti", "Ti", "Ti", "Ti", "Ti", "Ti", "Ti", "Ti", "Ti", "Ti", "Ti", "Ti", "N", "N", "N", "N", "N", "N", "N", "N", "N", "N", "N", "N", "N", "N", "N", "N"], "positions_angstrom": [[-9.352, 3.258, 14.546], [-1.826, 2.729, 14.692], [-7.511, -1.94, 14.578], [-3.281, 8.243, 14.592], [-12.157, 2.979, 14.282], [-4.742, 2.726, 14.265], [-10.276, -2.341, 14.208], [-6.26, 8.037, 14.226], [-14.327, 0.914, 13.666], [-7.205, 0.965, 13.77], [-12.456, -4.06, 13.419], [-8.922, 6.116, 14.056], [-12.299, 0.937, 13.399], [-5.123, 0.818, 13.392], [-14.196, 5.718, 13.206], [-6.877, 5.981, 13.501], [-10.225, 0.813, 13.172], [-3.011, 0.764, 13.025], [-12.089, 5.596, 13.075], [-4.82, 5.707, 13.157], [-8.635, 2.281, 12.83], [-1.445, 2.233, 12.7], [-10.559, 7.105, 12.838], [-3.292, 7.138, 12.757], [-14.375, 3.821, 12.352], [-7.197, 3.959, 12.697], [-12.481, -1.083, 12.644], [-5.285, -1.103, 12.596], [-12.27, 3.67, 12.192], [-5.079, 3.713, 12.35], [-10.359, -1.178, 12.342], [-3.152, -1.21, 12.227], [-10.163, 3.548, 11.917], [-2.939, 3.606, 12.023], [-8.251, -1.29, 11.991], [-4.814, 8.461, 11.941], [-12.458, 1.718, 11.392], [-5.317, 1.755, 11.414], [-10.539, -3.106, 11.324], [-7.19, 6.663, 11.441], [-8.169, 1.54, 10.924], [-0.978, 1.516, 10.83], [-10.066, 6.407, 10.934], [-2.878, 6.391, 10.861], [-12.451, 4.57, 10.206], [-5.257, 4.563, 10.32], [-10.531, -0.33, 10.296], [-3.325, -0.356, 10.25], [-10.319, 4.453, 9.996], [-3.102, 4.453, 9.996], [-8.388, -0.46, 9.996], [-1.171, -0.46, 9.996], [-15.398, 4.348, 9.728], [-8.181, 4.348, 9.728], [-13.467, -0.565, 9.728], [-6.25, -0.565, 9.728], [-11.996, 0.958, 9.438], [-4.78, 0.958, 9.438], [-10.066, -3.956, 9.438], [-6.71, 5.871, 9.438], [-10.535, 2.492, 9.107], [-3.318, 2.492, 9.107], [-8.604, -2.422, 9.107], [-5.249, 7.405, 9.107], [-8.41, 2.412, 8.883], [-1.193, 2.412, 8.883], [-6.479, -2.501, 8.883], [-3.124, 7.325, 8.883], [-13.488, 2.275, 8.646], [-6.271, 2.275, 8.646], [-11.557, -2.638, 8.646], [-8.202, 7.188, 8.646], [-8.551, 0.456, 8.083], [-1.335, 0.456, 8.083], [-10.482, 5.369, 8.083], [-3.265, 5.369, 8.083], [-11.67, 0.173, 7.452], [-4.453, 0.173, 7.452], [-13.6, 5.086, 7.452], [-6.384, 5.086, 7.452], [-8.617, 3.26, 6.89], [-1.4, 3.26, 6.89], [-6.686, -1.654, 6.89], [-3.331, 8.173, 6.89], [-13.699, 3.155, 6.614], [-6.482, 3.155, 6.614], [-11.768, -1.759, 6.614], [-4.552, -1.759, 6.614], [-11.563, 3.144, 6.505], [-4.347, 3.144, 6.505], [-9.632, -1.769, 6.505], [-6.277, 8.058, 6.505], [-10.009, 4.616, 6.042], [-2.792, 4.616, 6.042], [-8.078, -0.297, 6.042], [-0.861, -0.297, 6.042], [-13.805, 1.229, 5.957], [-6.588, 1.229, 5.957], [-11.874, -3.684, 5.957], [-8.519, 6.143, 5.957], [-11.752, 1.328, 5.5], [-4.536, 1.328, 5.5], [-9.822, -3.585, 5.5], [-6.467, 6.242, 5.5], [-9.708, 1.009, 5.64], [-2.491, 1.009, 5.64], [-11.638, 5.922, 5.64], [-4.422, 5.922, 5.64], [-9.021, -1.379, 16.724], [-11.765, -1.003, 16.586], [-14.52, -0.564, 16.756], [-2.924, 0.719, 16.385], [-5.778, 1.122, 16.594], [-8.377, 1.5, 16.578], [-11.148, 1.865, 16.65], [-14.049, 2.214, 16.608], [-17.048, 2.359, 16.691], [-4.868, 4.458, 16.634], [-7.675, 4.654, 16.585], [-10.584, 5.088, 16.39], [-13.311, 5.386, 16.379], [-12.304, -3.99, 16.337], [-7.305, 7.648, 16.701], [-6.07, -1.75, 16.711], [-10.621, -2.716, 16.358], [-13.487, -2.376, 16.591], [-3.539, 3.009, 15.949], [-4.525, -0.448, 16.59], [-7.278, -0.16, 15.688], [-10.065, 0.255, 16.635], [-12.869, 0.628, 16.608], [-15.75, 0.904, 16.664], [-6.097, 5.991, 16.584], [-6.507, 3.002, 16.558], [-9.43, 3.284, 16.593], [-12.335, 3.571, 16.387], [-15.238, 3.939, 16.5], [-1.79, -0.865, 16.342], [-8.882, 6.357, 16.449], [-7.806, -3.017, 16.557], [-7.867, -3.148, 18.658], [-10.696, -2.834, 18.637], [-13.515, -2.522, 18.639], [-1.63, -0.668, 18.651], [-4.448, -0.374, 18.716], [-7.255, -0.053, 18.814], [-10.055, 0.272, 18.749], [-12.871, 0.608, 18.747], [-15.743, 0.881, 18.765], [-3.808, 2.679, 18.796], [-6.609, 2.996, 18.668], [-9.473, 3.318, 18.639], [-12.317, 3.658, 18.576], [-15.14, 3.997, 18.6], [-6.095, 6.034, 18.737], [-8.913, 6.342, 18.709], [-8.976, -1.453, 18.747], [-11.784, -1.121, 18.669], [-14.605, -0.813, 18.751], [-2.736, 1.009, 18.543], [-5.539, 1.311, 18.687], [-8.357, 1.638, 18.697], [-11.183, 1.975, 18.701], [-14.029, 2.289, 18.683], [-16.873, 2.566, 18.71], [-4.918, 4.367, 18.687], [-7.776, 4.665, 18.661], [-10.6, 5.0, 18.619], [-13.426, 5.328, 18.57], [-12.41, -4.188, 18.59], [-7.191, 7.747, 18.727], [-6.156, -1.77, 18.731], [-8.967, -1.44, 20.816], [-11.794, -1.132, 20.816], [-14.621, -0.825, 20.816], [-2.716, 1.017, 20.816], [-5.542, 1.324, 20.816], [-8.369, 1.631, 20.816], [-11.196, 1.938, 20.816], [-14.023, 2.245, 20.816], [-16.85, 2.552, 20.816], [-4.945, 4.395, 20.816], [-7.772, 4.702, 20.816], [-10.599, 5.009, 20.816], [-13.426, 5.316, 20.816], [-12.391, -4.203, 20.816], [-7.174, 7.773, 20.816], [-6.14, -1.747, 20.816], [-10.679, -2.821, 20.816], [-13.506, -2.514, 20.816], [-3.83, 2.706, 20.816], [-4.428, -0.365, 20.816], [-7.255, -0.058, 20.816], [-10.082, 0.249, 20.816], [-12.908, 0.556, 20.816], [-15.735, 0.864, 20.816], [-6.06, 6.084, 20.816], [-6.657, 3.013, 20.816], [-9.484, 3.32, 20.816], [-12.311, 3.627, 20.816], [-15.138, 3.934, 20.816], [-1.601, -0.672, 20.816], [-8.887, 6.391, 20.816], [-7.852, -3.128, 20.816], [-7.852, -3.128, 22.928], [-10.679, -2.821, 22.928], [-13.506, -2.514, 22.928], [-1.601, -0.672, 22.928], [-4.428, -0.365, 22.928], [-7.255, -0.058, 22.928], [-10.082, 0.249, 22.928], [-12.908, 0.556, 22.928], [-15.736, 0.864, 22.928], [-3.83, 2.706, 22.928], [-6.657, 3.013, 22.928], [-9.484, 3.32, 22.928], [-12.311, 3.627, 22.928], [-15.138, 3.934, 22.928], [-6.06, 6.084, 22.928], [-8.887, 6.391, 22.928], [-8.967, -1.44, 22.928], [-11.794, -1.132, 22.928], [-14.621, -0.825, 22.928], [-2.716, 1.017, 22.928], [-5.542, 1.324, 22.928], [-8.369, 1.631, 22.928], [-11.196, 1.938, 22.928], [-14.023, 2.245, 22.928], [-16.85, 2.552, 22.928], [-4.945, 4.395, 22.928], [-7.772, 4.702, 22.928], [-10.599, 5.009, 22.928], [-13.426, 5.316, 22.928], [-12.391, -4.203, 22.928], [-7.174, 7.773, 22.928], [-6.14, -1.747, 22.928]]}, "structure_relaxed_by_DFT": {"cell_angstrom": [[-3.862, 9.826, 0.0], [-12.503, -4.913, 0.0], [0.0, 0.0, 28.428]], "elements": ["Ta", "Ta", "Ta", "Ta", "Ta", "Ta", "Ta", "Ta", "Ta", "Ta", "Ta", "Ta", "N", "N", "N", "N", "Ta", "Ta", "Ta", "Ta", "N", "N", "N", "N", "Ta", "Ta", "Ta", "Ta", "N", "N", "N", "N", "Ta", "Ta", "Ta", "Ta", "Ta", "Ta", "Ta", "Ta", "Ta", "Ta", "Ta", "Ta", "Ta", "Ta", "Ta", "Ta", "N", "N", "N", "N", "Ta", "Ta", "Ta", "Ta", "N", "N", "N", "N", "Ta", "Ta", "Ta", "Ta", "N", "N", "N", "N", "Ta", "Ta", "Ta", "Ta", "Ta", "Ta", "Ta", "Ta", "Ta", "Ta", "Ta", "Ta", "Ta", "Ta", "Ta", "Ta", "N", "N", "N", "N", "Ta", "Ta", "Ta", "Ta", "N", "N", "N", "N", "Ta", "Ta", "Ta", "Ta", "N", "N", "N", "N", "Ta", "Ta", "Ta", "Ta", "Ti", "Ti", "Ti", "Ti", "Ti", "Ti", "Ti", "Ti", "Ti", "Ti", "Ti", "Ti", "Ti", "Ti", "Ti", "Ti", "N", "N", "N", "N", "N", "N", "N", "N", "N", "N", "N", "N", "N", "N", "N", "N", "Ti", "Ti", "Ti", "Ti", "Ti", "Ti", "Ti", "Ti", "Ti", "Ti", "Ti", "Ti", "Ti", "Ti", "Ti", "Ti", "N", "N", "N", "N", "N", "N", "N", "N", "N", "N", "N", "N", "N", "N", "N", "N", "Ti", "Ti", "Ti", "Ti", "Ti", "Ti", "Ti", "Ti", "Ti", "Ti", "Ti", "Ti", "Ti", "Ti", "Ti", "Ti", "N", "N", "N", "N", "N", "N", "N", "N", "N", "N", "N", "N", "N", "N", "N", "N", "Ti", "Ti", "Ti", "Ti", "Ti", "Ti", "Ti", "Ti", "Ti", "Ti", "Ti", "Ti", "Ti", "Ti", "Ti", "Ti", "N", "N", "N", "N", "N", "N", "N", "N", "N", "N", "N", "N", "N", "N", "N", "N"], "positions_angstrom": [[-9.361, 3.285, 14.544], [-1.823, 2.714, 14.672], [-7.522, -1.782, 14.518], [-3.291, 8.222, 14.574], [-12.159, 3.002, 14.274], [-4.689, 2.75, 14.22], [-10.264, -2.326, 14.17], [-6.307, 7.996, 14.15], [-14.326, 0.883, 13.68], [-7.167, 1.032, 13.758], [-12.446, -4.045, 13.422], [-8.908, 6.137, 14.061], [-12.293, 0.925, 13.388], [-5.089, 0.85, 13.338], [-14.199, 5.712, 13.187], [-6.906, 5.95, 13.453], [-10.221, 0.785, 13.138], [-2.989, 0.762, 12.961], [-12.061, 5.607, 13.084], [-4.839, 5.7, 13.099], [-8.676, 2.278, 12.814], [-1.45, 2.226, 12.694], [-10.565, 7.111, 12.852], [-3.298, 7.129, 12.773], [-14.366, 3.803, 12.343], [-7.208, 3.932, 12.644], [-12.504, -1.073, 12.556], [-5.291, -1.083, 12.549], [-12.266, 3.695, 12.177], [-5.086, 3.72, 12.282], [-10.368, -1.2, 12.279], [-3.149, -1.215, 12.203], [-10.163, 3.559, 11.891], [-2.928, 3.59, 11.955], [-8.253, -1.3, 11.95], [-4.81, 8.48, 11.922], [-12.437, 1.73, 11.382], [-5.293, 1.764, 11.383], [-10.537, -3.129, 11.323], [-7.179, 6.674, 11.41], [-8.17, 1.532, 10.907], [-0.969, 1.51, 10.821], [-10.076, 6.422, 10.931], [-2.873, 6.4, 10.863], [-12.45, 4.56, 10.191], [-5.256, 4.568, 10.284], [-10.538, -0.342, 10.263], [-3.322, -0.358, 10.233], [-10.319, 4.453, 9.996], [-3.102, 4.453, 9.996], [-8.388, -0.46, 9.996], [-1.171, -0.46, 9.996], [-15.398, 4.348, 9.728], [-8.181, 4.348, 9.728], [-13.467, -0.565, 9.728], [-6.25, -0.565, 9.728], [-11.996, 0.958, 9.438], [-4.78, 0.958, 9.438], [-10.066, -3.956, 9.438], [-6.71, 5.871, 9.438], [-10.535, 2.492, 9.107], [-3.318, 2.492, 9.107], [-8.604, -2.422, 9.107], [-5.249, 7.405, 9.107], [-8.41, 2.412, 8.883], [-1.193, 2.412, 8.883], [-6.479, -2.501, 8.883], [-3.124, 7.325, 8.883], [-13.488, 2.275, 8.646], [-6.271, 2.275, 8.646], [-11.557, -2.638, 8.646], [-8.202, 7.188, 8.646], [-8.551, 0.456, 8.083], [-1.335, 0.456, 8.083], [-10.482, 5.369, 8.083], [-3.265, 5.369, 8.083], [-11.67, 0.173, 7.452], [-4.453, 0.173, 7.452], [-13.6, 5.086, 7.452], [-6.384, 5.086, 7.452], [-8.617, 3.26, 6.89], [-1.4, 3.26, 6.89], [-6.686, -1.654, 6.89], [-3.331, 8.173, 6.89], [-13.699, 3.155, 6.614], [-6.482, 3.155, 6.614], [-11.768, -1.759, 6.614], [-4.552, -1.759, 6.614], [-11.563, 3.144, 6.505], [-4.347, 3.144, 6.505], [-9.632, -1.769, 6.505], [-6.277, 8.058, 6.505], [-10.009, 4.616, 6.042], [-2.792, 4.616, 6.042], [-8.078, -0.297, 6.042], [-0.861, -0.297, 6.042], [-13.805, 1.229, 5.957], [-6.588, 1.229, 5.957], [-11.874, -3.684, 5.957], [-8.519, 6.143, 5.957], [-11.752, 1.328, 5.5], [-4.536, 1.328, 5.5], [-9.822, -3.585, 5.5], [-6.467, 6.242, 5.5], [-9.708, 1.009, 5.64], [-2.491, 1.009, 5.64], [-11.638, 5.922, 5.64], [-4.422, 5.922, 5.64], [-9.076, -1.387, 16.678], [-11.779, -0.99, 16.525], [-14.532, -0.556, 16.686], [-2.952, 0.735, 16.357], [-5.689, 1.252, 16.531], [-8.363, 1.53, 16.542], [-11.188, 1.869, 16.624], [-14.064, 2.243, 16.581], [-17.084, 2.389, 16.648], [-4.921, 4.474, 16.571], [-7.708, 4.715, 16.583], [-10.65, 5.107, 16.368], [-13.338, 5.401, 16.367], [-12.307, -3.983, 16.296], [-7.334, 7.684, 16.635], [-6.091, -1.704, 16.633], [-10.647, -2.716, 16.325], [-13.518, -2.383, 16.56], [-3.713, 2.786, 16.119], [-4.537, -0.404, 16.569], [-7.259, -0.041, 15.707], [-10.065, 0.294, 16.63], [-12.884, 0.647, 16.558], [-15.786, 0.902, 16.603], [-6.143, 6.026, 16.532], [-6.602, 3.067, 16.563], [-9.471, 3.316, 16.574], [-12.357, 3.578, 16.346], [-15.239, 3.953, 16.462], [-1.789, -0.841, 16.344], [-8.93, 6.391, 16.397], [-7.839, -2.991, 16.529], [-7.883, -3.109, 18.622], [-10.729, -2.814, 18.584], [-13.556, -2.512, 18.581], [-1.627, -0.638, 18.573], [-4.446, -0.326, 18.689], [-7.263, -0.023, 18.775], [-10.056, 0.304, 18.712], [-12.916, 0.609, 18.695], [-15.754, 0.919, 18.705], [-3.815, 2.712, 18.65], [-6.657, 3.012, 18.635], [-9.493, 3.343, 18.594], [-12.321, 3.689, 18.513], [-15.168, 4.004, 18.548], [-6.107, 6.076, 18.683], [-8.963, 6.371, 18.657], [-9.002, -1.428, 18.687], [-11.809, -1.099, 18.608], [-14.63, -0.785, 18.684], [-2.751, 1.021, 18.515], [-5.55, 1.348, 18.624], [-8.375, 1.657, 18.644], [-11.218, 1.983, 18.653], [-14.046, 2.308, 18.636], [-16.891, 2.582, 18.667], [-4.954, 4.395, 18.635], [-7.798, 4.711, 18.625], [-10.624, 5.031, 18.58], [-13.448, 5.356, 18.526], [-12.422, -4.164, 18.55], [-7.218, 7.775, 18.667], [-6.177, -1.726, 18.66], [-8.989, -1.413, 20.762], [-11.816, -1.106, 20.762], [-14.643, -0.799, 20.762], [-2.738, 1.043, 20.762], [-5.565, 1.35, 20.762], [-8.392, 1.658, 20.762], [-11.219, 1.965, 20.762], [-14.046, 2.272, 20.762], [-16.873, 2.579, 20.762], [-4.968, 4.421, 20.762], [-7.794, 4.728, 20.762], [-10.621, 5.035, 20.762], [-13.448, 5.342, 20.762], [-12.414, -4.177, 20.762], [-7.197, 7.799, 20.762], [-6.162, -1.72, 20.762], [-10.702, -2.795, 20.762], [-13.528, -2.488, 20.762], [-3.853, 2.732, 20.762], [-4.45, -0.338, 20.762], [-7.277, -0.031, 20.762], [-10.104, 0.276, 20.762], [-12.931, 0.583, 20.762], [-15.758, 0.89, 20.762], [-6.082, 6.11, 20.762], [-6.68, 3.039, 20.762], [-9.507, 3.346, 20.762], [-12.334, 3.654, 20.762], [-15.16, 3.961, 20.762], [-1.623, -0.646, 20.762], [-8.909, 6.417, 20.762], [-7.875, -3.102, 20.762], [-7.875, -3.102, 22.875], [-10.702, -2.795, 22.875], [-13.528, -2.488, 22.875], [-1.623, -0.646, 22.875], [-4.45, -0.338, 22.875], [-7.277, -0.031, 22.875], [-10.104, 0.276, 22.875], [-12.931, 0.583, 22.875], [-15.758, 0.89, 22.875], [-3.853, 2.732, 22.875], [-6.68, 3.039, 22.875], [-9.507, 3.346, 22.875], [-12.334, 3.654, 22.875], [-15.16, 3.961, 22.875], [-6.082, 6.11, 22.875], [-8.909, 6.417, 22.875], [-8.989, -1.413, 22.875], [-11.816, -1.106, 22.875], [-14.643, -0.799, 22.875], [-2.738, 1.043, 22.875], [-5.565, 1.35, 22.875], [-8.392, 1.658, 22.875], [-11.219, 1.965, 22.875], [-14.046, 2.272, 22.875], [-16.873, 2.579, 22.875], [-4.968, 4.421, 22.875], [-7.794, 4.728, 22.875], [-10.621, 5.035, 22.875], [-13.448, 5.342, 22.875], [-12.414, -4.177, 22.875], [-7.197, 7.799, 22.875], [-6.162, -1.72, 22.875]]}, "notes_on_the_results": {"warnings": ["The first layer has been pulled out of shape. For 1 of its 16 N, the nearest atom of the film's other layers is 3.07 Å away, against 2.11 Å as it was laid. Parting the film just behind that layer wasn't calculated."]}, "run_times": ["search of a film's placings with PET-MAD (236 atoms): 198 s on 16 vCPUs (AMD EPYC).", "r²SCAN+rVV10 relaxation of a slab, 5 runs (108 to 236 atoms): 80 to 1,894 s each on 16 vCPUs (AMD EPYC, Intel Xeon)."]}